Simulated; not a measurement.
{"formula": "GdCl4", "space_group": "C2/m", "property": "effective masses", "method": {"name": "r²SCAN+rVV10 without spin–orbit coupling or phonons, as the bare bands' conductivity masses, averaged over each edge's carriers at 300 K", "program": "The DFT code and BoltzTraP2 26.3.1"}, "notes": ["The layers lie in the ab plane.", "A carrier's mass is the harmonic mean over directions.", "The distance to the next band is the least at one k-point, among the states within 0.1 eV of the edge.", "Spin–orbit coupling on its heavy atoms can change the masses markedly.", "The moments are held in their order, which a real crystal may have lost at 300 K. Another order, even of nearly the same energy, can halve or double a heavy mass.", "Values are capped at 50 mₑ. A heavier mass is only rough, and the interpolation's noise can make it far too light.", "Coordinates of k are in the reciprocal axes of the conventional cell.", "The remaining notes are on the crystal's structure and ground state.", "The gap of a halide in r²SCAN+rVV10 is typically 25 to 35% too narrow, by our tests.", "r²SCAN+rVV10 can choose the wrong magnetic order, or give one to a crystal that really has none."], "caution": "Some of these results are doubtful; see the notes after them.", "structure": {"cell": {"a": 7.242, "b": 12.464, "c": 6.887, "beta": 99.69}, "sites": [["Gd", "4g", 0, 0.1697, 0], ["Cl", "4i", 0.0556, 0, 0.7748], ["Cl", "4i", 0.3911, 0, 0.5731], ["Cl", "8j", 0.1816, 0.2826, 0.7597]], "relaxed_in": "r²SCAN+rVV10", "starting_structure": "a calculated one from the Open Quantum Materials Database"}, "values": {"electron_mass_mₑ": "over 50", "electron_masses_by_direction_mₑ": {"at 4° from [10−1]": "over 50", "along b": "over 50", "at 7° from [101]": "over 50"}, "electron_mass_within_layers_mₑ": "over 50", "electron_density_of_states_mass_mₑ": "over 50", "conduction_bottom_at": "zone-boundary point k = (0, 1, 0)", "distance_to_the_next_conduction_band_of_its_spin_eV": 0.01, "hole_mass_mₑ": 13, "hole_masses_by_direction_mₑ": {"at 3° from a": 5.0, "along b": 38, "at 3° from the normal to the ab plane": "over 50"}, "hole_mass_within_layers_mₑ": 8.9, "hole_density_of_states_mass_mₑ": 14, "effective_density_of_valence_states_at_300_K_per_cm3": 1.4e+21, "valence_top_at": "zone-boundary point k = (0, 0, 0.5)", "distance_to_the_next_valence_band_of_its_spin_eV": 0.0}, "ground_state": {"method": "r²SCAN+rVV10", "program": "dft", "energy_above_hull_meV_per_atom": 81, "magnetic_order": "antiferromagnetic"}, "notes_on_the_results": {"notes": ["Electrons, whose edge lies at the zone-boundary point k = (0, 1, 0): 150 mₑ at 4° from [10−1], 790 along b and 1700 at 7° from [101], with a harmonic mean of 360. Within the layers the mass runs from 220 mₑ along a to 790 along b, with a harmonic mean of 340. Their density-of-states mass, with all bands and valleys, is 53 mₑ. At the edge's own wavevector, the next band of its spin lies 0.03 eV higher. Among the states within 0.1 eV of the edge, that vertical distance falls to about 0.01 eV.", "Holes, whose edge lies at the zone-boundary point k = (0, 0, 0.5): 5.01 mₑ at 3° from a, 37.5 along b and 74 at 3° from the normal to the ab plane, with a harmonic mean of 12.5. Within the layers the mass runs from 5.03 mₑ along a to 37.5 along b, with a harmonic mean of 8.87. Their density-of-states mass, with all bands and valleys, is 14.5 mₑ. At the edge's own wavevector, the next band of its spin lies 0.03 eV lower. Among the states within 0.1 eV of the edge, that vertical distance falls to zero.", "HSE06 puts the conduction bottom at zone-boundary point k = (0.5, 0.5, 0), so the electrons' masses may differ from these.", "The conduction bottom is probably gadolinium's empty 4f level, as it chiefly was in 161 of the 162 similar crystals with such heavy electrons whose edges we analysed. The electrons' masses then depend strongly on where that level falls, and in one repeat a second code's was nearly three times as heavy.", "The remaining notes are on the crystal's structure and ground state.", "The crystal's relaxation moved far from the starting structure."], "on_the_method": {"known_error": "We have no test on magnets or on bands as narrow as its electrons' and holes', whose masses depend strongly on the functional, and whose real carriers often hop as small polarons."}}, "run_times": {"this_property": ["r²SCAN+rVV10 single point with band energies, 5 runs (10 atoms, 128 k-points, spin-polarised): from 14 s (bands at 1 k-point) to 53 s (bands at 320 k-points) on 16 vCPUs (AMD EPYC), summing to 2.9 min.", "BoltzTraP2, band interpolation and Boltzmann transport (10 atoms, 20 bands, 307 irreducible k-points): 7 s on 4 vCPUs (Intel Xeon).", "Together these used 47 vCPU-minutes."]}}